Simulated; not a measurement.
{"formula": "C6H12CaO14P2", "space_group": "P-1", "property": "Seebeck coefficient against doping and temperature", "of": {"carriers": "electrons"}, "method": {"name": "Boltzmann equation at a constant relaxation time, on r²SCAN's bands with spin–orbit coupling and without rVV10", "program": "The DFT code and BoltzTraP2 26.3.1", "known_error": "In our only tests with gaps over 1 eV in r²SCAN, on three oxides and TiCoSb, whose gaps reach 2.2 eV, it fell short of all 14 measured coefficients, typically by a third. Our checks add no k-points between the lines that a note describes, so a value can occasionally be off by several times what they show, above all where many bands cross near an edge, as in a supercell."}, "notes": ["Each mass is that of one parabolic band with as many electrons and the same conductivity or Seebeck coefficient.", "While one sign of carrier conducts, the coefficient depends on how the relaxation time changes with energy, and not on its length. The second set of values has scattering in proportion to the density of states, which in doped crystals missed measurements by more, nearly always falling short, and sometimes had the wrong sign.", "The highest power factor is sought among the dopings of 10¹⁷ to 10²¹ per cm³ that give the coefficient the carriers' own sign, and leave the Fermi level within 0.5 eV of the gap.", "Doping only moves the Fermi level in the static crystal's bands, which is crude at 10²¹ per cm³. Phonon drag and polarons are left out, and whether the crystal can be so doped or so heated isn't calculated.", "The remaining notes are on the crystal's structure and ground state.", "The gap in r²SCAN+rVV10 is typically 20 to 30% too narrow, by our tests."], "caution": "Some of these results are doubtful; see the notes after them.", "structure": {"cell": {"a": 5.369, "b": 5.566, "c": 11.431, "alpha": 82.79, "beta": 86.62, "gamma": 85.11}, "sites": [["Ca", "1a", 0, 0, 0], ["H", "2i", 0.0229, 0.0551, 0.6044], ["H", "2i", 0.2432, 0.0128, 0.2893], ["H", "2i", 0.2581, 0.185, 0.7655], ["H", "2i", 0.4061, 0.802, 0.8154], ["H", "2i", 0.4495, 0.1596, 0.866], ["H", "2i", 0.4918, 0.7077, 0.4874], ["C", "2i", 0.0042, 0.6893, 0.6681], ["C", "2i", 0.0787, 0.077, 0.339], ["C", "2i", 0.2285, 0.6035, 0.5985], ["P", "2i", 0.2791, 0.4672, 0.1462], ["O", "2i", 0.0987, 0.5001, 0.2642], ["O", "2i", 0.1769, 0.2907, 0.0784], ["O", "2i", 0.2978, 0.7259, 0.0924], ["O", "2i", 0.2903, 0.3841, 0.5988], ["O", "2i", 0.3079, 0.0821, 0.837], ["O", "2i", 0.3481, 0.776, 0.5378], ["O", "2i", 0.4587, 0.6294, 0.8049]], "relaxed_in": "r²SCAN+rVV10", "starting_structure": "a measured one from the Crystallography Open Database"}, "values": {"net_doping_per_cm3": [1e+18, 1e+19, 1e+20, 1e+21], "seebeck_coefficient_microvolt_per_K": {"300 K": [-657, -459, -260, -73], "600 K": [-709, -511, -312, -112], "900 K": [-732, -534, -334, -130]}, "seebeck_coefficient_with_scattering_by_density_of_states_microvolt_per_K": {"300 K": [-650, -452, -254, -63], "600 K": [-698, -499, -300, -96], "900 K": [-720, -521, -322, -116]}, "seebeck_coefficient_by_axis_microvolt_per_K": {"best conducting": {"300 K": [-656, -458, -260, -72], "600 K": [-710, -511, -312, -113], "900 K": [-733, -535, -336, -133]}, "second": {"300 K": [-666, -468, -269, -75], "600 K": [-711, -512, -313, -106], "900 K": [-728, -529, -330, -121]}, "third": {"300 K": [-573, -374, -176, -5], "600 K": [-634, -435, -237, -49], "900 K": [-676, -477, -280, -93]}}, "conductivity_over_relaxation_time_1e18_per_ohm_m_s": {"300 K": [0.0076, 0.076, 0.76, 7.0], "600 K": [0.0069, 0.069, 0.68, 6.1], "900 K": [0.0059, 0.059, 0.58, 5.1]}, "conductivity_over_relaxation_time_by_axis_1e18_per_ohm_m_s": {"best conducting": {"300 K": [0.018, 0.18, 1.8, 16], "600 K": [0.016, 0.16, 1.6, 15], "900 K": [0.014, 0.14, 1.4, 12]}, "second": {"300 K": [0.0043, 0.043, 0.44, 4.3], "600 K": [0.0041, 0.041, 0.41, 3.7], "900 K": [0.0035, 0.035, 0.34, 3.0]}, "third": {"300 K": [0.00029, 0.0028, 0.024, 0.073], "600 K": [0.00013, 0.0013, 0.012, 0.06], "900 K": [8.4e-05, 0.00083, 0.0079, 0.049]}}, "fermi_level_above_the_conduction_band_bottom_eV": {"300 K": [-0.14, -0.08, -0.02, 0.09], "600 K": [-0.33, -0.21, -0.08, 0.07], "900 K": [-0.53, -0.35, -0.17, 0.05]}, "conductivity_mass_in_electron_masses": {"300 K": [3.7, 3.7, 3.7, 4.0], "600 K": [4.1, 4.1, 4.1, 4.6], "900 K": [4.8, 4.8, 4.9, 5.5]}, "seebeck_mass_in_electron_masses": {"300 K": [3.6, 3.5, 3.4, 2.5], "600 K": [2.7, 2.7, 2.6, 2.1], "900 K": [2.1, 2.1, 2.1, 1.7]}, "highest_power_factor_over_relaxation_time_1e10_W_per_m_K2_s": {"300 K": 6.2, "600 K": 9.7, "900 K": 10}, "doping_at_that_power_factor_per_cm3": {"300 K": 3e+20, "600 K": 4e+20, "900 K": 5e+20}, "seebeck_coefficient_at_that_power_factor_microvolt_per_K": {"300 K": -172, "600 K": -182, "900 K": -193}, "gap_of_these_bands_eV": 3.73}, "ground_state": {"method": "r²SCAN+rVV10", "program": "dft", "energy_above_hull_meV_per_atom": 133, "magnetic_order": "none"}, "notes_on_the_results": {"notes": ["The bands have a gap of 3.73 eV, against a gap of 3.73 eV without spin–orbit coupling.", "Within 0.3 eV of their bottom, the conduction bands have minima at the zone-boundary point k = (0.5, 0, 0) (one valley). Here k is in the reciprocal axes of the conventional cell. Valleys with a barrier of under 15 meV between them count as one. Where two bands cross, the interpolation can make the crossing look like a valley.", "The sums count the calculated bands' states within 1.2 eV of the band edges, with BoltzTraP2's limit on the Fermi function's argument (fd._FD_XMAX) set to 60. For the second set, our script finds the mean squared velocity at each energy in bins of 0.005 meV, on up to eight randomly shifted k-meshes.", "BoltzTraP2 interpolated the bands from 868 k-points that symmetry leaves distinct, and misses further points near the edges by about 1 meV. The crystal's lattice planes lie up to 11.3 Å apart, so each k-point near a band edge was put on a line of 16 across the zone, at right angles to those planes. As a check, the sums were repeated with lines of half as many, and with a Fourier series that is smoother from one line to the next, each time with other random shifts. That changes the given tables of Seebeck coefficients and conductivities by 1% or less, with a coefficient's size taken as at least 86 μV/K and at most 500.", "The values without an axis are for grains of all orientations side by side. In so low a symmetry the axes are the conductivity's principal ones, which are found anew at each doping and temperature. It can conduct under 5% as well along the third as it does at best, so the coefficient there is of little use.", "The remaining notes are on the crystal's structure and ground state.", "Its volume ends 7% smaller than in the measured structure from which it began. The calculation leaves out thermal and zero-point expansion."]}, "run_times": {"this_property": ["r²SCAN single point, 2 runs (35 atoms): 6 s (32 k-points) and 16 s (128 k-points) on 16 vCPUs (AMD EPYC).", "r²SCAN single point with band energies, 2 runs (35 atoms, 32 k-points): 11 s (bands at 44 k-points) and 21 s (bands at 134 k-points) on 16 vCPUs (AMD EPYC).", "r²SCAN+SOC single point with band energies, 2 runs (35 atoms, 32 k-points): 49 s (bands at 68 k-points) and 71 s (bands at 129 k-points) on 16 vCPUs (AMD EPYC).", "r²SCAN+SOC single point with band energies, 3 runs (35 atoms, 32 k-points, bands at 239 k-points): 89 s to 4.7 min each on 16 vCPUs (Intel Xeon), summing to 9.8 min.", "BoltzTraP2, band interpolation and Boltzmann transport, 3 runs (35 atoms, 10 bands): from 15 s (436 irreducible k-points) to 29 s (868 irreducible k-points) on 4 vCPUs (Intel Xeon), summing to 71 s.", "BoltzTraP2, band interpolation and search for valleys (35 atoms, 10 bands, 157 irreducible k-points): 2 s on 4 vCPUs (Intel Xeon).", "Together these used 3.5 vCPU-hours."]}}